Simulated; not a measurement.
{"material": "amorphous SiO₂/largely crystalline HfO₂ with an oxide layer of 75% Ti and 25% Ho", "family": "dipole layers between amorphous silica and largely crystalline hafnia", "design": {"dopant": "Ho", "codopant": "Ti", "share": 75}, "added_cations_1e14_per_cm2": {"Ho": 1.81, "Ti": 5.44}, "method": "Learned potentials made this structure. NEP89 quenched the two films, and PET-MAD relaxed them, and then, with every mass set to 25 u, melted the middle of the stack at 5000 K, held it at 3200 K for 4.5 ps, cooled it to 1400 K in 9 ps and then to 100 K, and relaxed it. r²SCAN in our DFT code at 500 eV (PAW, Γ point, dipole correction) then relaxed it for up to 12 steps, towards 0.12 eV/Å. Atoms tagged 0 stayed where the potentials put them, and those tagged 2 moved as one body. The undoped stacks' and crystalline oxides' values were calculated beforehand in our DFT code, with the same PAW files. A threshold shift is the vacuum step of a blank, which is the same stack with a layer of HfO₂, less this stack's. The learned potential is poor for open 4f shells, so it melted Y in place of Ho, and only the DFT relaxation tells the two apart. There Ho is trivalent, with its 4f electrons held in the core, so their levels are left out of the gap.", "check_against_measurements": "This method missed its check: for six elements, differences between mean shifts were 0.32 V off, where 0.25 was allowed and predicting no change gives 0.44. That supports a large change's direction, and not its size. The other quantities are unchecked. No measured shift was compared for Ho. Measured with Ti alone, in other stacks: about +0.25 V for 1 nm of its oxide (Maeng et al., Applied Physics Letters 96, 082905, 2010).", "limits": "There is no silicon channel, gate metal or fixed charge, and the layer was put at the interface by hand. The potentials have no explicit long-range electrostatics. PET-MAD's energies favour large dipoles more than r²SCAN's do, so it probably exaggerates differences between layers. The slab's free faces can set its gap. The melt's height is fixed by an assumed volume for each oxide, which the added thickness mostly repeats.", "note": "This is one small glass. Its step scatters from glass to glass by 0.6 to 1.2 V, depending on the layer, so only the mean of many is a prediction. A state's shares are as our DFT code divides it among the atoms, and another division would give other shares.", "caution": "Some of these results are doubtful; see the notes after them.", "zero_of_the_shifts": "The blank only adds HfO₂ to HfO₂, which should shift nothing, yet its vacuum step lies 0.26 ± 0.05 V from that of the stack with no layer, for an unknown cause. So the zero of these shifts is unsure by about that much, and those from the blank were mostly more negative than the measured ones. This layer's mean shift is negative from the blank and positive from the stack with no layer, so the calculation doesn't show which way it moves a threshold.", "threshold_shift_of_all_cells_V": {"mean": -0.212, "standard_error": 0.063, "cells": 127, "mean_from_the_stack_with_no_layer": 0.057}, "r2SCAN": {"vacuum_step_hafnia_less_silica_eV": -1.508, "slab_gap_eV": 3.015, "highest_filled_state_shares": {"O": 0.95, "Si": 0.0, "Hf": 0.05, "Ho": 0.0, "Ti": 0.0}, "lowest_empty_state_shares": {"O": 0.19, "Si": 0.0, "Hf": 0.02, "Ho": 0.0, "Ti": 0.78}, "threshold_shift_V": -0.063, "largest_force_left_eV_per_angstrom": 0.088, "dopants": {"Ho": {"effective_coordination_number": 5.13, "oxygen_bond_angstrom": 2.234, "share_of_its_oxygens_on_Si": 0.5, "share_of_its_oxygens_on_Hf": 0.33}, "Ti": {"effective_coordination_number": 4.95, "oxygen_bond_angstrom": 1.917, "share_of_its_oxygens_on_Si": 0.21, "share_of_its_oxygens_on_Hf": 0.62}}, "Si_O_Si_bridges": 44, "oxygens_on_one_Si": 8, "O_O_bonds": 0}, "structure_from_the_learned_potentials": {"cell_angstrom": [10.5, 10.5, 29.0], "elements": "O Si Si O O Si Si O O Si O O O O O O Si Si O O O O O Si O O O O O Si O O Si Si Si O O O O O Si O Si O O Si O Si O O O O O O Si Si Si O Si O Si O O O O O Si Si Si O O O O O O O Hf O O Hf Hf O Hf O Hf O O Hf O O O Hf O O Hf O Hf O O Hf O O O O Hf O O O Hf Hf O O O Hf O Hf O Hf O O O Hf O Hf O Hf O O O Hf O O Hf O O Hf O Hf O O O Hf O O O O Ho O Ti Ti Ti O Ti O O O Ti O Ho O O O O Ti O O O", "tags": "01110110100100100000110011110000010110001101001101000110001101001101100012212112121121211212222111121122221221122221211121122112121112212211212211111111111111111111111", "positions_angstrom": [[3.617, 1.126, 7.445], [0.901, 7.802, 13.337], [8.38, 1.569, 12.144], [8.522, 0.812, 10.678], [2.63, 7.328, 5.619], [7.254, 3.997, 11.196], [1.62, 1.288, 10.827], [6.095, 4.151, 5.856], [10.158, 8.691, 12.724], [1.507, 3.139, 6.241], [9.418, 0.23, 6.072], [1.74, 8.245, 9.939], [2.141, 4.634, 6.002], [0.182, 6.115, 6.064], [2.927, 1.611, 9.919], [10.441, 2.784, 5.909], [6.279, 2.517, 6.046], [1.749, 6.162, 6.395], [7.219, 9.412, 6.924], [8.988, 1.961, 7.995], [1.95, 10.361, 11.555], [6.298, 3.091, 10.231], [2.459, 2.173, 5.345], [8.832, 9.543, 7.025], [6.346, 4.148, 12.574], [4.067, 8.916, 10.741], [8.963, 7.711, 10.605], [2.219, 7.863, 12.405], [9.32, 8.074, 6.629], [2.61, 7.685, 8.714], [4.846, 8.746, 6.386], [6.202, 2.205, 7.645], [6.778, 5.261, 6.846], [6.537, 7.63, 12.754], [9.443, 6.507, 7.0], [9.439, 1.283, 13.352], [0.908, 7.9, 18.376], [1.699, 2.822, 7.836], [9.465, 6.393, 8.632], [7.808, 2.2, 5.594], [8.785, 8.19, 12.101], [5.719, 7.138, 11.413], [3.26, 8.761, 6.162], [10.443, 5.456, 10.899], [5.09, 1.649, 5.329], [9.194, 1.832, 6.371], [0.391, 1.142, 9.766], [2.5, 8.904, 11.198], [9.324, 9.931, 8.524], [8.602, 3.138, 11.62], [3.969, 6.852, 9.028], [2.619, 8.9, 7.64], [6.53, 4.688, 8.346], [9.152, 4.128, 14.033], [6.025, 2.843, 13.504], [3.077, 2.262, 8.472], [6.088, 8.315, 7.292], [6.265, 6.781, 6.801], [9.226, 6.153, 10.178], [1.367, 2.44, 11.87], [3.602, 1.123, 5.814], [4.471, 2.436, 13.849], [8.343, 5.433, 6.502], [1.749, 6.509, 8.002], [5.995, 7.621, 14.236], [8.088, 6.814, 12.884], [5.746, 3.326, 8.723], [9.392, 0.887, 9.248], [4.991, 7.753, 10.056], [5.972, 8.356, 8.924], [3.092, 10.142, 5.312], [4.138, 3.494, 8.572], [1.371, 8.607, 14.657], [0.187, 7.914, 21.665], [0.236, 9.665, 23.62], [9.487, 6.217, 19.525], [1.602, 9.663, 22.145], [7.496, 5.68, 15.462], [3.064, 3.684, 16.311], [6.85, 2.656, 22.163], [9.864, 8.151, 19.558], [5.439, 0.911, 21.675], [8.047, 3.778, 16.231], [4.276, 9.856, 14.672], [9.442, 4.407, 23.255], [3.488, 8.129, 19.041], [8.294, 9.661, 23.685], [0.052, 4.516, 19.58], [1.535, 2.711, 20.012], [7.962, 4.406, 21.876], [8.812, 1.814, 16.262], [6.85, 6.157, 22.163], [3.037, 9.661, 23.679], [8.296, 6.16, 23.685], [1.601, 2.662, 22.142], [6.312, 9.579, 19.949], [5.481, 7.734, 19.411], [6.613, 2.876, 15.033], [7.256, 9.75, 15.779], [6.854, 9.658, 22.158], [1.168, 9.711, 20.069], [4.356, 5.707, 18.756], [5.48, 2.656, 23.635], [5.435, 4.406, 21.677], [1.6, 6.163, 22.144], [2.716, 7.914, 21.861], [1.668, 6.416, 16.435], [7.965, 7.908, 21.871], [9.44, 7.909, 23.255], [5.807, 4.353, 19.349], [6.592, 6.164, 20.052], [5.436, 7.902, 21.676], [8.295, 2.656, 23.688], [9.442, 0.91, 23.254], [5.481, 6.155, 23.636], [7.178, 7.729, 15.936], [0.185, 4.412, 21.663], [5.599, 0.998, 19.49], [2.254, 9.257, 16.844], [1.496, 4.368, 18.032], [0.238, 2.662, 23.62], [2.669, 2.473, 17.989], [6.669, 2.614, 20.1], [4.183, 4.41, 23.257], [5.48, 9.659, 23.626], [2.522, 6.369, 18.391], [1.604, 5.951, 20.06], [2.719, 0.911, 21.859], [9.158, 10.294, 19.213], [4.184, 7.91, 23.257], [3.759, 0.33, 18.944], [3.426, 1.241, 16.254], [0.063, 1.218, 19.62], [2.715, 4.415, 21.861], [0.236, 6.16, 23.621], [8.407, 10.5, 17.28], [0.19, 0.916, 21.663], [4.185, 0.909, 23.255], [1.807, 4.107, 14.232], [6.117, 7.742, 17.554], [7.967, 0.909, 21.868], [0.308, 8.228, 16.421], [3.038, 2.662, 23.672], [3.038, 6.164, 23.676], [0.328, 6.3, 13.61], [6.841, 1.58, 12.779], [0.284, 4.119, 12.477], [6.56, 0.859, 17.715], [1.204, 4.629, 16.044], [2.405, 9.692, 18.652], [2.751, 2.603, 14.792], [0.817, 2.584, 15.94], [9.045, 5.857, 14.428], [1.702, 0.956, 14.339], [8.961, 8.418, 17.619], [6.998, 4.156, 17.793], [10.322, 1.309, 15.082], [1.346, 0.885, 18.132], [5.598, 0.799, 15.646], [9.24, 7.574, 15.296], [9.879, 4.894, 16.273], [7.394, 9.009, 12.345], [4.424, 2.811, 18.873], [2.68, 10.11, 15.232], [7.831, 5.338, 10.546], [9.546, 2.852, 19.132], [10.196, 10.227, 16.074]]}, "structure_after_r2SCAN": {"cell_angstrom": [10.5, 10.5, 29.0], "elements": "O Si Si O O Si Si O O Si O O O O O O Si Si O O O O O Si O O O O O Si O O Si Si Si O O O O O Si O Si O O Si O Si O O O O O O Si Si Si O Si O Si O O O O O Si Si Si O O O O O O O Hf O O Hf Hf O Hf O Hf O O Hf O O O Hf O O Hf O Hf O O Hf O O O O Hf O O O Hf Hf O O O Hf O Hf O Hf O O O Hf O Hf O Hf O O O Hf O O Hf O O Hf O Hf O O O Hf O O O O Ho O Ti Ti Ti O Ti O O O Ti O Ho O O O O Ti O O O", "tags": "01110110100100100000110011110000010110001101001101000110001101001101100012212112121121211212222111121122221221122221211121122112121112212211212211111111111111111111111", "positions_angstrom": [[3.617, 1.126, 7.445], [0.824, 7.908, 13.279], [8.303, 1.646, 12.11], [8.481, 0.869, 10.662], [2.63, 7.328, 5.619], [7.203, 4.068, 11.176], [1.587, 1.327, 10.818], [6.095, 4.151, 5.856], [10.094, 8.767, 12.605], [1.507, 3.139, 6.241], [9.418, 0.23, 6.072], [1.728, 8.254, 9.929], [2.141, 4.634, 6.002], [0.182, 6.115, 6.064], [2.908, 1.63, 9.924], [10.441, 2.784, 5.909], [6.279, 2.517, 6.046], [1.749, 6.162, 6.395], [7.219, 9.412, 6.924], [8.988, 1.961, 7.995], [1.933, 10.406, 11.555], [6.28, 3.108, 10.234], [2.459, 2.173, 5.345], [8.832, 9.543, 7.025], [6.279, 4.248, 12.534], [4.041, 8.952, 10.71], [8.846, 7.781, 10.532], [2.179, 7.929, 12.399], [9.32, 8.074, 6.629], [2.61, 7.685, 8.714], [4.846, 8.746, 6.386], [6.202, 2.205, 7.645], [6.778, 5.261, 6.846], [6.469, 7.724, 12.72], [9.443, 6.507, 7.0], [9.347, 1.387, 13.33], [0.724, 8.147, 18.3], [1.699, 2.822, 7.836], [9.465, 6.393, 8.632], [7.808, 2.2, 5.594], [8.697, 8.279, 12.021], [5.669, 7.166, 11.402], [3.26, 8.761, 6.162], [10.367, 5.573, 10.958], [5.09, 1.649, 5.329], [9.194, 1.832, 6.371], [0.373, 1.125, 9.759], [2.476, 8.951, 11.175], [9.324, 9.931, 8.524], [8.554, 3.214, 11.602], [3.969, 6.852, 9.028], [2.619, 8.9, 7.64], [6.53, 4.688, 8.346], [9.067, 4.251, 14.004], [5.942, 2.948, 13.462], [3.077, 2.262, 8.472], [6.088, 8.315, 7.292], [6.265, 6.781, 6.801], [9.162, 6.217, 10.17], [1.283, 2.514, 11.814], [3.602, 1.123, 5.814], [4.386, 2.542, 13.81], [8.343, 5.433, 6.502], [1.749, 6.509, 8.002], [5.903, 7.75, 14.19], [8.012, 6.92, 12.839], [5.746, 3.326, 8.723], [9.374, 0.892, 9.242], [4.968, 7.778, 10.042], [5.972, 8.356, 8.924], [3.092, 10.142, 5.312], [4.138, 3.494, 8.572], [1.233, 8.77, 14.586], [-0.046, 8.144, 21.578], [0.003, 9.895, 23.532], [9.307, 6.427, 19.405], [1.369, 9.893, 22.058], [7.397, 5.827, 15.417], [2.92, 3.864, 16.25], [6.618, 2.886, 22.076], [9.663, 8.356, 19.466], [5.206, 1.141, 21.588], [7.914, 3.948, 16.215], [4.146, 10.013, 14.607], [9.21, 4.637, 23.168], [3.296, 8.391, 18.959], [8.062, 9.891, 23.598], [-0.122, 4.735, 19.478], [1.326, 2.915, 19.922], [7.729, 4.636, 21.789], [8.691, 1.978, 16.24], [6.618, 6.387, 22.076], [2.804, 9.891, 23.592], [8.063, 6.39, 23.598], [1.369, 2.892, 22.055], [6.087, 9.816, 19.867], [5.276, 7.955, 19.334], [6.515, 3.005, 14.994], [7.087, 9.913, 15.696], [6.621, 9.888, 22.071], [0.963, 9.945, 19.99], [4.172, 5.973, 18.707], [5.248, 2.886, 23.548], [5.202, 4.636, 21.59], [1.368, 6.393, 22.057], [2.484, 8.143, 21.774], [1.512, 6.613, 16.374], [7.732, 8.138, 21.784], [9.208, 8.139, 23.168], [5.614, 4.588, 19.272], [6.402, 6.396, 19.972], [5.204, 8.132, 21.589], [8.062, 2.886, 23.601], [9.21, 1.14, 23.166], [5.248, 6.385, 23.548], [7.066, 7.885, 15.901], [-0.048, 4.642, 21.576], [5.389, 1.239, 19.397], [2.097, 9.464, 16.769], [1.365, 4.579, 17.967], [0.005, 2.892, 23.533], [2.49, 2.647, 17.927], [6.465, 2.836, 20.012], [3.951, 4.64, 23.17], [5.247, 9.889, 23.539], [2.345, 6.616, 18.328], [1.406, 6.188, 19.975], [2.486, 1.141, 21.772], [8.954, 10.503, 19.124], [3.951, 8.14, 23.17], [3.507, 0.649, 18.863], [3.293, 1.414, 16.183], [-0.153, 1.436, 19.53], [2.482, 4.645, 21.774], [0.004, 6.39, 23.534], [8.209, 10.674, 17.196], [-0.043, 1.146, 21.576], [3.952, 1.139, 23.168], [1.689, 4.242, 14.167], [5.966, 7.963, 17.498], [7.735, 1.139, 21.781], [0.154, 8.414, 16.34], [2.805, 2.892, 23.584], [2.805, 6.394, 23.589], [0.246, 6.424, 13.615], [6.766, 1.684, 12.745], [0.187, 4.175, 12.46], [6.353, 1.045, 17.621], [1.101, 4.808, 15.979], [2.194, 9.936, 18.572], [2.637, 2.751, 14.74], [0.709, 2.753, 15.912], [8.957, 5.984, 14.396], [1.567, 1.132, 14.29], [8.759, 8.596, 17.53], [6.813, 4.371, 17.725], [10.19, 1.476, 15.066], [1.114, 1.085, 18.036], [5.444, 0.96, 15.57], [9.103, 7.735, 15.23], [9.756, 5.035, 16.256], [7.311, 9.103, 12.276], [4.238, 3.066, 18.787], [2.542, 10.27, 15.149], [7.767, 5.405, 10.521], [9.356, 3.085, 19.039], [10.029, 10.385, 16.012]]}, "notes_on_the_results": {"known_limit": "Where our DFT code holds a lanthanide's 4f shell in the core, it uses pslibrary's PAW files with an added f projector. That projector was set by agreement with VASP, so a repeat in VASP isn't wholly independent. "}, "run_times": ["melt and quench of 2 cells with the learned potential PET-MAD, 64 runs (167 atoms): 1,998 to 6,622 s each on 4 vCPUs (AMD EPYC, Intel Xeon).", "r²SCAN relaxation in our DFT code, 128 runs (167 atoms): 124 to 1,223 s each on 16 vCPUs (AMD EPYC, Intel Xeon).", "HSE06 single point in our DFT code, 4 runs (167 atoms): 518 to 1,206 s each on 16 vCPUs (AMD EPYC, Intel Xeon)."]}